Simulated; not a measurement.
{"formula": "Pd5AuAs", "space_group": "P4/mmm", "property": "Bader charges", "method": {"name": "r²SCAN, with Bader's analysis of the density", "program": "our DFT code", "known_error": "In our tests on over 100 crystals, our DFT code's and VASP's mean charges of an element differed by 0.01 e in the median, and by about 0.3 e at most, in perchlorates, where our DFT code's match a calculation with all the electrons."}, "notes": ["A Bader charge is not an oxidation state: in a salt it's usually smaller, and in an alloy it also counts how the atoms share the space.", "Our own script averages the atoms' charges, and gives any maximum of the density on a bond between two like atoms of a non-metal or metalloid to those atoms.", "Electrons between the atoms, as in an electride, count as an atom's unless the density has a maximum there.", "The values leave out spin–orbit coupling."], "caution": "The crystal's structure or ground state is in some doubt; see the notes after the results.", "values": {"mean_charges_e": {"Pd": -0.01, "Au": -0.22, "As": 0.29}, "mean_basin_volumes_Å3": {"Pd": 16.1, "Au": 18.0, "As": 13.6}}, "structure": {"cell": {"a": 3.993, "c": 7.03}, "sites": [["Pd", "1a", 0, 0, 0], ["Pd", "4i", 0, 0.5, 0.2906], ["Au", "1c", 0.5, 0.5, 0], ["As", "1d", 0.5, 0.5, 0.5]], "relaxed_in": "r²SCAN", "starting_structure": "a calculated one from the Alexandria database"}, "ground_state": {"method": "r²SCAN", "program": "our DFT code", "energy_above_hull_meV_per_atom": 15, "magnetic_order": "none"}, "notes_on_the_results": {"notes": ["The remaining notes are on the crystal's structure and ground state.", "The crystal lies 15 meV per atom above another structure of this formula, one built by analogy with a form of Pd₅CuAs, in space group P4/mmm too but with its atoms arranged differently."]}, "run_times": {"this_property": ["Our DFT code, r²SCAN single point with Bader charges (7 atoms, 810 k-points): 38 s on 4 vCPUs (Intel Xeon)."]}}